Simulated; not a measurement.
{"formula": "SrSn2Se4", "space_group": "Fdd2", "property": "the gap and the moments in HISS, a hybrid with two range separations", "method": {"name": "a middle-range hybrid, starting from the crystal as relaxed in r²SCAN+rVV10", "program": "dft", "run_in": "HISS", "in_general": "HISS has exact exchange only at middle range (Lucero et al., 2012). Spin–orbit coupling and zero-point motion are left out. Allowing for those, in our tests it usually beat HSE06 in main-group semiconductors above 1.5 eV (tetrahedral ones mostly within 0.3), copper and silver halides, and wide-gap ionic crystals, though there it stays too narrow. Narrower gaps were too wide, and transition-metal oxides' by up to 3 eV. The DFT code gives the levels and the moments, and our own scripts find the band edges among them.", "caveats": ["The authors of HISS fitted its three parameters partly to the band gaps of a small set of solids, and this crystal may have been among them."]}, "notes": ["The DFT code calculated the crystal as relaxed in r²SCAN+rVV10, with no atom moved, in HISS, which has exact exchange only at middle range, on PBE: at most 36%, where two electrons are 0.8 Å apart, and none where they meet or are far apart."], "values": {"band_gap_by_HISS_in_eV": 2.12, "excess_of_the_least_direct_gap_over_the_band_gap_by_HISS_in_eV": 0.03}, "structure": {"cell": {"a": 21.085, "b": 21.079, "c": 15.098}, "sites": [["Sr", "8a", 0, 0, 0], ["Sr", "8a", 0, 0, 0.4777], ["Sr", "16b", 0.0031, 0.2465, 0.9911], ["Sn", "16b", 0.0575, 0.1259, 0.1938], ["Sn", "16b", 0.0856, 0.3764, 0.2714], ["Sn", "16b", 0.1064, 0.3744, 0.7759], ["Sn", "16b", 0.1126, 0.1247, 0.7525], ["Se", "16b", 0.0376, 0.3744, 0.5915], ["Se", "16b", 0.0249, 0.1221, 0.8676], ["Se", "16b", 0.0147, 0.1274, 0.3503], ["Se", "16b", 0.0299, 0.3763, 0.0771], ["Se", "16b", 0.1099, 0.2228, 0.6539], ["Se", "16b", 0.1101, 0.028, 0.6511], ["Se", "16b", 0.1191, 0.2224, 0.1422], ["Se", "16b", 0.1191, 0.0288, 0.1432]], "relaxed_in": "r²SCAN+rVV10", "starting_structure": "a measured one from the Crystallography Open Database"}, "notes_on_the_results": {"notes": ["Band gap (HISS): 2.12 eV, indirect, from a point near k = (0.28, 0, 0.32) to a point near k = (0, 0, 0.39). At their nearest, the two edges' k-points lie 0.09 Å⁻¹ apart. The least direct gap is 2.15 eV, at a point near k = (0, 0, 0.33). r²SCAN+rVV10's own gap is 1.50 eV, and its least direct gap is 1.53 eV. Here k is in the reciprocal axes of the conventional cell."]}, "run_times": {"this_calculation": ["HISS single point with band energies (56 atoms, 4 k-points, bands at 3 k-points): 48 min on 32 vCPUs (Intel Xeon)."]}}